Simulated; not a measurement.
{"formula": "InBO3", "space_group": "R-3c", "property": "point defect", "of": {"defect": "F on O's site"}, "method": {"name": "r²SCAN supercell at one k-point, searched from several starting structures in PBEsol, corrected for its size, and set against HSE06's band edges", "program": "VASP 6.6.1, with our DFT code for the band edges and the permittivity, and pydefect 0.10.1 for the correction", "known_error": "Twenty donors' levels were 0.15 eV from measured ones on average, but the seven deeper than 0.1 eV were 0.4 off and the worst 1.4; formation energies were 0.5 eV off for Schottky and Frenkel pairs, nearly all in halides, and a like calculation of neutral oxygen vacancies was 0.8 eV off."}, "notes": ["Charges from +1 to −1 were calculated, in a supercell of 80 atoms whose images lie 9.7 Å apart. There, at one mean-value k-point, away from Γ, VASP relaxed eight defect structures with PBEsol, and then, with r²SCAN, the best at each charge that the defect held. A relaxation stops, often at its first step in the second functional, once it is predicted to gain under 4 meV more in the first or 8 meV in the second, and that gain is counted. One that runs out of steps may have up to 50 meV left. The size correction (after Kumagai and Oba) uses a static permittivity of 9.3 to 9.5 by axis.", "The remaining notes are on the crystal's structure and ground state.", "The gap in r²SCAN is typically 20 to 30% too narrow, by our tests."], "caution": "Some of these results are doubtful; see the notes after them.", "structure": {"cell": {"a": 4.841, "c": 15.511}, "sites": [["In", "6b", 0, 0, 0], ["B", "6a", 0, 0, 0.25], ["O", "18e", 0.2844, 0, 0.25]], "relaxed_in": "r²SCAN", "starting_structure": "a measured one from the Crystallography Open Database"}, "values": {"host_band_gap_eV": 4.7, "stable_charges": [1, 0], "further_charges_may_be_stable": true, "transition_levels": [{"charges": "+1/0", "above_valence_band_eV": null, "below_conduction_band_eV": null}], "formation_energy_with_fermi_level_at_valence_band_top_eV": {"+1": -2.47, "0": null, "-1": 7.34}, "formation_energy_with_fermi_level_in_mid_gap_eV": -0.12, "growth_for_these_energies": {"favours_the_defect": "most", "chemical_potentials_from_elements_at_0_K_eV": {"F": -3.77, "O": -3.38}, "in_equilibrium_with": ["elemental In", "solid B₂O₃ from the Materials Project", "solid InBF₄ from the Materials Project"]}, "unpaired_electrons": {"+1": 0, "0": 1}}, "ground_state": {"method": "r²SCAN", "program": "our DFT code", "energy_above_hull_meV_per_atom": 0, "magnetic_order": "none"}, "notes_on_the_results": {"notes": ["Aligned by the mean electrostatic potential, HSE06's valence-band top lies 0.83 eV below r²SCAN's, and its conduction-band bottom 0.26 eV above r²SCAN's, whose gap is 3.61 eV with the supercell's settings. Unless it is said below, a deep level stays put while those edges move, so its depth changes by that edge's shift.", "It isn't known whether the defect can turn negative.", "At a charge of +1, it has 1 B at 1.45 Å, where O had 1 B at 1.38 Å and 2 In at 2.17 Å (of which 2 In are now 2.39 Å away). At a charge of 0 the defect has the localised electron. 47% of its orbital is on one In, with 25% in all on four O nearby. The In's 5 bonds to O, of 2.10 to 2.15 Å, lengthen by between 0.07 and 0.14 Å, and its bond to F, of 2.39 Å, lengthens by 0.18 Å.", "At a charge of −1 it or the atoms near it can rearrange, but the best such structure that was found misses being stable by 0.73 eV where it comes nearest: it has 1 B at 1.47 Å and 1 In at 2.17 Å, where O had 1 B at 1.38 Å and 2 In at 2.17 Å (of which 1 In is now 2.84 Å away), and lies 1.1 Å off the site.", "The following capture's numbers are only for information, and aren't settled, since the energy of one of its two charges isn't. At a charge of 0 the defect can capture a hole from the valence-band top, which frees 4.38 eV. The atoms then move, by 2.4 amu^½ Å in mass-weighted distance, and give 1.16 eV to phonons, so the emission peaks at 3.22 eV. Of that relaxation, 0.33 eV is the correction for the cell's size, mostly for the ions' polarisation beyond it. The motion and its forces are only those within the cell. By the forces that set off that motion, the phonons' mean energy is 67 meV, and so the Huang–Rhys factor is 17. That makes the band 0.65 eV wide at half its height in the cold, and 0.71 eV at 300 K. The two states' parabolas cross 2.2 eV up, which is the classical barrier to capture without light. Any error in HSE06's gap passes into these energies.", "At a charge of −1 the extra electrons spread widely from each of the search's usual starting structures that settled in PBEsol, whose conduction band lies too low. So three distorted starting structures were relaxed again at a k-point where that band lies 0.60 eV higher. The lowest structure that kept those electrons localised was relaxed in r²SCAN at the usual k-point, and kept them there too.", "At a charge of 0 the electron is loosely trapped. In our tests such ones came out up to 1.1 eV deeper than in HSE06, so that charge's energy and levels aren't settled.", "These numbers aren't settled, and are only for information. With the Fermi level at the valence-band top, the formation energy came out at 1.91 eV at a charge of 0. A localised carrier's energy is from an orbital of the distorted cell without it, and moves with its band edge from r²SCAN to HSE06. Counted from the valence-band top, the runs put the level (+1/0) at 4.38 eV.", "F₂ and O₂ are taken as no richer than at 1000 K and 1 bar, and all else is at 0 K. With the Fermi level less than 2.47 eV above the valence-band top its energy is below zero, so it would form until it had pushed the Fermi level back.", "Only the nearest neighbours are listed, so longer bonds may be left out. HSE06 often makes so wide a gap too narrow, by a few tenths of an eV or, in the widest, by over 2 eV, so levels may lie further from one edge or both than is given, and one just inside the true gap may be missed. The edges' error also passes into the formation energies of charged states, and of those with a shallow or localised carrier."]}, "run_times": {"this_property": ["Our DFT code, r²SCAN single point (10 atoms, 108 k-points): 4 s on 4 vCPUs (AMD EPYC 9R45).", "Our DFT code, HSE06 single point (10 atoms, 4×4×4 k-mesh): 5 s on 16 vCPUs (AMD EPYC).", "Our DFT code, r²SCAN single point with band energies (10 atoms, 196 k-points, bands at 4 k-points): 6 s on 4 vCPUs (Intel Xeon 6975P-C).", "Our DFT code, r²SCAN DFPT Γ-point phonons, permittivity and Born charges with their ground state (10 atoms, 108 k-points, further k-points of its own for the field's response): 21 s on 4 vCPUs (Intel Xeon 6975P-C).", "pydefect, finite-size charge corrections, 11 runs: 2 to 3 s each on 4 vCPUs, summing to 28 s.", "Its runs, timed or not, include those on the perfect crystal, and any on an element, but not those behind its hull of competing phases."]}}